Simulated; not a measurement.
{"property": "formation energy and charge levels of a defect in a 2D semiconductor or insulator", "host": "monolayer HfS₂ (1T)", "formula": "HfS2", "defect": "Lu on a site of Hf", "symbol": "Lu_Hf", "series": ["Atoms on a site of Hf, in monolayer HfS₂, with what is put in changing", "Monolayers with Lu on the site of a cation, with the host changing"], "method": "Plane-wave PAW DFT in our DFT code, on a free-standing monolayer that repeats only in its plane, with no symmetry and no vibrations. r²SCAN+rVV10 made 61 rough relaxations in a cell of 36 sites at one k-point, from different sites, remade bonds, random moves and net spins, and from the lowest neutral shapes among 120 relaxations in a learned potential. The search had no starts from the learned potential PET-MAD. In 3,051 other cases its starts gave a neutral form over 0.1 eV (4% of a typical gap) below the other first starts' in 1.0%, and such a form of another defect in 2.4%. That test covered only neutral states. r²SCAN+rVV10 relaxed the lowest few at each charge in the main cell of 108 sites at Γ, and HSE06, which has no dispersion here, relaxed the lowest few of those, and each charge's shape at the next. r²SCAN+rVV10 also tried HSE06's lowest. rev-vdW-DF2 relaxed only r²SCAN+rVV10's lowest, or failing that HSE06's. Each of these three functionals has its own lattice, which is held. Forces were brought under 0.025 eV/Å. The charges from −2 to +2 were tried. The screened hybrid is a single point on HSE06's structure. It is r²SCAN with a share of exact exchange that follows the sheet's calculated screening, from 10% at short range to 100% at long range. Spin–orbit coupling is only in the values that name it, which are single points with any moment along the normal. Each listed charge's lowest state in the main cell was tested by our DFT code's search for lower electronic states. A charged cell is corrected to a lone defect by our own form of the dielectric-slab correction (after Komsa and others, Phys. Rev. X 4, 031044), with r²SCAN+rVV10's static polarisabilities and the far atoms' potentials.", "lab_check_and_known_error": "This kind missed its lab check for levels, sites and ionisation energies, and passed it for the type of doping. The levels were measured by tunnelling in Mo and W dichalcogenides on substrates, while these sheets are free, and are themselves uncertain by 0.1 to 0.35 eV. With spin–orbit shifts added, HSE06's one-electron levels missed 21 measured depths by 0.30 eV on average (14% of the gap, against a mark of 10%), mostly by being shallower, and ordered 87% of clearly different pairs rightly. Its charge transition levels missed 12 by 0.29 eV (15%), the screened hybrid's by 0.27 (14%), and both ordered only 55% rightly. HSE06 had the measured type of doping in 24 of 26 cases, and the site, shape or spin in 10 of 14, some of them measured on thicker crystals, and two hosts' ionisation energies missed by 3% on average. Before doubtful measurements were set aside those were 25 of 29, 10 of 15 and, for three hosts, 6%. No formation energy was checked against a measurement. In r²SCAN+rVV10, and mostly in Mo and W dichalcogenides, a cell about twice as large moved formation energies and levels by 0.02 eV on average (under 1% of the mean energy or gap), though a shallow carrier's can move by 0.2. In that functional VASP repeated 49 formation energies to 0.02 eV on average (0.7% of their mean size), and 99 levels to under 0.01 eV (0.3% of the gap). In 59 cases from across this kind, a search with three times the starts found an HSE06 state that was over 0.1 eV lower (4% of a typical gap) at 10 of 195 charges, by up to 0.85 eV, though at none in a Mo or W dichalcogenide.", "definitions": "A defect counts as named while its guests stay near their sites and no other atom leaves its own by most of a bond. Other defects of the same atoms, such as swaps, weren't searched in full. Charge transition levels are thermodynamic, between the lowest shapes and spins found at each charge, and include the weakly screened energy of charging a sheet in vacuum. Of the band gaps, only the screened hybrid's and G₀W₀'s have that energy too, so a level just beyond another method's edge (a negative depth) can be inside a free sheet's gap. The screened hybrid's depths can be a few tenths of an eV too large, as its gap is mostly wider than G₀W₀'s and lacks spin–orbit coupling. A substrate or a dielectric would narrow the gap, and make donors and acceptors shallower. A carrier spreads over the cell if its mean weight on the outer half of the atoms is over 60% of that on all. A charge that is only such a carrier isn't counted, and a method that doesn't hold a charge has no value for its levels. A defect that is positive at mid-gap acts as a donor, and one that is negative as an acceptor, while a neutral one may still be a deep trap. There two charges are given where a level lies within 0.1 eV, and a neutral defect's spread carrier counts as given up. The screening length is 2π times the in-plane polarisability. One-electron levels are Kohn–Sham eigenvalues above that method's valence band, aligned by the far atoms with no charge correction. They're among the ten bands on either side of the last filled one, less those that spread over the cell. Without spin or spin–orbit coupling each holds two electrons. HSE06's solid reservoirs have r²SCAN+rVV10's cells, which are scaled to its own minimum unless they hold layers, chains or molecules. In a limit that is rich in one of the host's elements, the monolayer sets the other's, and no further compound is considered. A method in which the monolayer is unstable against its elements has no such limits. Heights count from the bent sheet, and nearest atoms are in Å from the defect's middle, with z along the normal. Moments are Hirshfeld's. A small v is a vacancy.", "notes": ["At the charge -2, r²SCAN+rVV10 didn't hold a further electron at the defect.", "In HSE06 the charge +1 is stable over less than 0.15 eV, which is within the method's error."], "host_values": {"lattice_constants_Å": {"HSE06": [3.649], "r²SCAN+rVV10": [3.633], "rev-vdW-DF2": [3.629]}, "bonds_in_HSE06_Å": {"Hf–S": [2.55]}, "band_gap_eV": {"HSE06": 2.18, "screened hybrid": 3.05, "r²SCAN+rVV10": 1.63, "rev-vdW-DF2": 1.22, "r²SCAN+rVV10 with spin–orbit coupling": 1.56, "G₀W₀ from r²SCAN, on HSE06's structure": 3.04}, "valence_band_from_the_vacuum_eV": {"HSE06": -7.06, "screened hybrid": -7.5, "r²SCAN+rVV10": -6.71, "rev-vdW-DF2": -6.52, "r²SCAN+rVV10 with spin–orbit coupling": -6.64}, "static_screening_length_in_r²SCAN+rVV10_Å": 101.8, "carriers_trapped_by_the_perfect_sheet": {"about": "In the same cells and methods, the sheet with no defect was searched for a pair of holes or of electrons that traps itself, from joined atoms and broken bonds, and in HSE06 for a single carrier, from a few distortions. A positive depth means that they are lower trapped than in the band, and a negative one that the state is metastable. No barrier to trapping was calculated, and none of this was checked against a measurement.", "states": [{"carriers": "two holes", "structure_in_HSE06": "Of the host's atoms, these have drawn together: S–S from 3.65 to 2.09 Å. Of the host's atoms, these have drawn apart: Hf–S from 2.55 to 3.66 Å (×2). The sheet bends by 0.2 Å across the cell.", "transition": "(+2/0)", "above_the_valence_band_eV": {"HSE06": -0.27, "screened hybrid": 0.06, "r²SCAN+rVV10": -0.7}}]}, "formation_energy_eV_per_formula_unit": {"HSE06": -5.32, "r²SCAN+rVV10": -5.21, "rev-vdW-DF2": -4.72}}, "formation_energy_when_neutral_eV": {"caution": "Some of these results are doubtful; see the notes after them.", "from hcp Lu and hcp Hf": {"HSE06": 0.99, "r²SCAN+rVV10": 0.57, "rev-vdW-DF2": 0.41}, "on the two limits": "They are lower bounds, since a guest's own compounds with the host's elements may form first, which can raise them by several eV.", "Hf-rich, with Lu from hcp Lu": {"HSE06": 0.99, "r²SCAN+rVV10": 0.57, "rev-vdW-DF2": 0.41}, "S-rich, with Lu from hcp Lu": {"HSE06": -4.33, "r²SCAN+rVV10": -4.64, "rev-vdW-DF2": -4.31}, "notes_on_the_results": {"caution": ["A carrier spreads over the cell, so this value depends on the cell's size. In r²SCAN+rVV10 it moves by +0.20 eV from Γ to the zone's boundary."]}}, "charge_with_the_Fermi_level_at_mid_gap": {"HSE06": "-1", "screened hybrid": "-1", "r²SCAN+rVV10": "-1", "rev-vdW-DF2": "-1"}, "charges_stable_within_the_gap": {"HSE06": [1, 0, -1], "screened hybrid": [1, 0, -1]}, "charge_transition_levels": [{"transition": "(+2/+1)", "caution": "Some of these results are doubtful; see the notes after them.", "from_the_vacuum_eV": {"HSE06": -7.68, "screened hybrid": -7.71, "r²SCAN+rVV10": -7.63, "r²SCAN+rVV10 with spin–orbit coupling": -7.63}, "above_the_valence_band_eV": {"HSE06": -0.63, "screened hybrid": -0.22, "r²SCAN+rVV10": -0.92, "r²SCAN+rVV10 with spin–orbit coupling": -0.99}, "below_the_conduction_band_eV": {"HSE06": 2.81, "screened hybrid": 3.27, "r²SCAN+rVV10": 2.55, "r²SCAN+rVV10 with spin–orbit coupling": 2.55}, "notes_on_the_results": {"caution": ["In HSE06 and the screened hybrid the perfect sheet's own level for trapped holes is deeper than this one or within 0.2 eV of it, so in this step the defect holds them little better, if at all. At the charge +2 the carrier is lower when spread over the cell in HSE06 and r²SCAN+rVV10, where a higher state that holds it is counted."]}}, {"transition": "(+1/0)", "caution": "Some of these results are doubtful; see the notes after them.", "from_the_vacuum_eV": {"HSE06": -6.93, "screened hybrid": -7.13, "r²SCAN+rVV10": -7.41, "rev-vdW-DF2": -7.41, "r²SCAN+rVV10 with spin–orbit coupling": -7.47}, "above_the_valence_band_eV": {"HSE06": 0.13, "screened hybrid": 0.36, "r²SCAN+rVV10": -0.7, "rev-vdW-DF2": -0.89, "r²SCAN+rVV10 with spin–orbit coupling": -0.83}, "below_the_conduction_band_eV": {"HSE06": 2.05, "screened hybrid": 2.69, "r²SCAN+rVV10": 2.33, "rev-vdW-DF2": 2.11, "r²SCAN+rVV10 with spin–orbit coupling": 2.4}, "notes_on_the_results": {"caution": ["A carrier spreads over the cell at one of the two charges, so this value depends on the cell's size. In r²SCAN+rVV10 it moves by +0.11 eV from Γ to the zone's boundary."]}}, {"transition": "(0/-1)", "caution": "Some of these results are doubtful; see the notes after them.", "from_the_vacuum_eV": {"HSE06": -6.8, "screened hybrid": -6.83, "r²SCAN+rVV10": -6.48, "rev-vdW-DF2": -6.3, "r²SCAN+rVV10 with spin–orbit coupling": -6.42}, "above_the_valence_band_eV": {"HSE06": 0.26, "screened hybrid": 0.67, "r²SCAN+rVV10": 0.22, "rev-vdW-DF2": 0.22, "r²SCAN+rVV10 with spin–orbit coupling": 0.22}, "below_the_conduction_band_eV": {"HSE06": 1.92, "screened hybrid": 2.39, "r²SCAN+rVV10": 1.4, "rev-vdW-DF2": 1.0, "r²SCAN+rVV10 with spin–orbit coupling": 1.34}, "notes_on_the_results": {"caution": ["A carrier spreads over the cell, so this is a shallow, band-like level whose depth is mostly set by the cell's size, above all in the screened hybrid. In r²SCAN+rVV10 it moves by -0.19 eV from Γ to the zone's boundary."]}}], "agreement_of_the_methods": "HSE06, r²SCAN+rVV10 and rev-vdW-DF2 agree on the sign of the formation energy from the elements, and span 0.58 eV, or 59% of the largest. HSE06, screened hybrid, r²SCAN+rVV10 and rev-vdW-DF2 agree on its charge at mid-gap. From the vacuum, the 3 functionals' (+2/+1) levels span 0.08 eV, or 4% of HSE06's gap. From the vacuum, the 4 functionals' (+1/0) levels span 0.48 eV, or 22% of HSE06's gap. From the vacuum, the 4 functionals' (0/-1) levels span 0.53 eV, or 24% of HSE06's gap.", "states": [{"charge": 2, "method": "HSE06", "net_spin_μB": 1, "structure": "One S lies 0.63 Å beyond the sheet's outer plane of atoms, with 1 S at 2.04 Å and 1 Lu at 2.66 Å. One Lu lies 0.49 Å along the normal and 0.13 Å sideways from a site of Hf, with 6 S at 2.54, 2.58, 2.60, 2.66, 2.72 and 2.85 Å and 6 Hf at 3.64, 3.71 (×2), 3.82 and 4.04 (×2) Å. A site of S is empty, and around it Hf–Hf is 4.24 Å, against 3.65 Å in the perfect sheet. Those two sites are 2.55 Å apart. The sheet bends by 0.3 Å across the cell.", "largest_moments_μB": ["S 0.51", "S 0.20", "S 0.08"], "Bader_charges_e": ["S -0.18", "Lu +1.94"], "one_electron_levels_in_the_gap_eV": {"HSE06": ["1.17: down, empty, 86% on S, 12% on Hf"], "r²SCAN+rVV10 with spin–orbit coupling": ["0.44: empty"]}, "charge_correction_eV": 1.91, "nearest_atoms": ["S 0.48 -0.12 1.77", "Lu 0.73 0.62 -0.77", "S 2.38 -0.60 1.20", "S 0.63 2.62 1.06", "S 2.73 1.77 -1.85", "S -1.38 1.67 -1.82", "S 0.60 -1.75 -1.82", "Hf -1.18 -2.94 -0.52", "Hf -3.30 0.73 -0.54", "S -4.72 -0.43 1.19", "S -2.90 -3.60 1.19", "S -3.00 2.54 1.14", "S 0.56 -3.63 1.12", "Hf 2.50 3.76 -0.25", "S -2.97 -1.53 -1.60", "Hf -1.23 3.73 -0.29", "Hf 4.41 0.68 -0.34", "Hf 2.43 -2.78 -0.40"]}, {"charge": 1, "method": "HSE06", "net_spin_μB": 0, "structure": "One Lu lies 0.47 Å along the normal from a site of Hf, with 6 S at 2.59 (×2), 2.64, 2.69 (×2) and 2.71 Å and 6 Hf at 3.69 (×2), 3.77 (×2) and 3.88 (×2) Å. Of the host's atoms, these have drawn together: S–S from 3.65 to 2.10 Å. Of the host's atoms, these have drawn apart: Hf–S from 2.55 to 3.65 Å (×2). The sheet bends by 0.3 Å across the cell.", "Bader_charges_e": ["Lu +1.96"], "one_electron_levels_in_the_gap_eV": {"HSE06": [], "r²SCAN+rVV10 with spin–orbit coupling": []}, "charge_correction_eV": 0.47, "nearest_atoms": ["Lu 0.00 0.00 -0.71", "S 1.04 -1.29 1.41", "S -1.06 -1.29 1.40", "S 0.00 2.08 1.03", "S 2.05 1.14 -1.80", "S -2.04 1.15 -1.82", "S 0.00 -2.42 -1.77", "Hf -1.81 3.18 -0.28", "Hf 1.81 3.18 -0.27", "Hf 1.75 -3.30 -0.18", "Hf -1.75 -3.30 -0.19", "Hf -3.86 0.17 -0.43", "Hf 3.86 0.17 -0.40"], "next_states_found": [{"higher_by_eV": {"HSE06": 0.04}, "net_spin_μB": 0, "structure": "One S lies 0.34 Å outwards and 0.98 Å sideways from a site of S, with 1 S at 2.09 Å, 1 Hf at 2.55 Å and 1 Lu at 2.82 Å. From it, that site's other neighbours are 1 Hf at 3.88 Å. One Lu lies 0.08 Å sideways from a site of Hf, with 6 S at 2.64 (×4), 2.67 and 2.82 Å and 6 Hf at 3.55, 3.62, 3.64, 3.69, 3.74 and 3.99 Å. Those two sites are 2.55 Å apart. Of the host's atoms, these have drawn apart: Hf–S from 2.55 to 3.43 Å. The sheet bends by 0.2 Å across the cell."}]}, {"charge": 0, "method": "HSE06", "net_spin_μB": 1, "structure": "One Lu lies on a site of Hf, with 6 S at 2.66 Å and 6 Hf at 3.64 Å.", "Bader_charges_e": ["Lu +1.97"], "holes_spread_over_the_cell": 1, "one_electron_levels_in_the_gap_eV": {"HSE06": [], "r²SCAN+rVV10 with spin–orbit coupling": []}, "nearest_atoms": ["Lu 0.00 0.00 0.00", "S 1.92 1.11 -1.46", "S 0.00 -2.23 -1.46", "S 1.93 -1.11 1.45", "S -1.92 -1.11 1.47", "S -1.93 1.11 -1.45", "S 0.00 2.22 1.46", "Hf 1.82 3.15 0.00", "Hf 3.64 0.00 -0.01", "Hf -1.82 -3.15 0.01", "Hf -3.64 0.00 0.02", "Hf -1.82 3.15 0.01", "Hf 1.82 -3.15 0.00"], "next_states_found": [{"higher_by_eV": {"HSE06": 1.82}, "net_spin_μB": 1, "structure": "One Lu lies 0.44 Å along the normal from a site of Hf, with 6 S at 2.59 (×2), 2.64, 2.69 (×2) and 2.70 Å and 6 Hf at 3.68 (×2), 3.78 (×2) and 3.88 (×2) Å. Of the host's atoms, these have drawn together: S–S from 3.65 to 2.10 Å. Of the host's atoms, these have drawn apart: Hf–S from 2.55 to 3.66 Å (×2). The sheet bends by 0.3 Å across the cell."}]}, {"charge": -1, "method": "HSE06", "net_spin_μB": 0, "structure": "One Lu lies on a site of Hf, with 6 S at 2.66 Å and 6 Hf at 3.64 Å.", "Bader_charges_e": ["Lu +1.98"], "one_electron_levels_in_the_gap_eV": {"HSE06": [], "r²SCAN+rVV10 with spin–orbit coupling": []}, "charge_correction_eV": 0.47, "nearest_atoms": ["Lu 0.00 0.00 0.01", "S 1.92 1.11 -1.45", "S 0.00 -2.22 -1.45", "S -1.92 1.11 -1.45", "S 1.93 -1.11 1.46", "S -1.93 -1.11 1.46", "S 0.00 2.23 1.46", "Hf -1.82 3.15 0.00", "Hf 1.82 -3.15 0.00", "Hf 1.82 3.15 0.00", "Hf 3.64 0.00 0.00", "Hf -1.82 -3.15 0.00", "Hf -3.64 0.00 0.00"]}], "run_times": ["r²SCAN+rVV10 single point in our DFT code (36 atoms): 14 s on 4 vCPUs (AMD EPYC).", "r²SCAN+rVV10 rough relaxations of the search, up to eight in turn, in our DFT code, 16 runs (36 atoms): 34 to 1,797 s each on 4 vCPUs (AMD EPYC 9755).", "relaxations with a learned potential, and not DFT (36 atoms): 2 s on one shared H100.", "r²SCAN+rVV10 single point in our DFT code, 6 runs (108 atoms): 43 to 211 s each on 16 vCPUs (AMD EPYC, AMD EPYC 9755).", "r²SCAN+rVV10 relaxation in our DFT code, 8 runs (108 atoms): 170 to 490 s each on 16 vCPUs (AMD EPYC 9755).", "HSE06 single point in our DFT code (108 atoms): 17 s on one H200.", "HSE06 relaxation in our DFT code, 11 runs (108 atoms): 13 to 29 s each on one H100.", "HSE06 search for a lower electronic state in our DFT code, 5 runs (108 atoms): 33 to 87 s each on one H100.", "r²SCAN+rVV10 search for a lower electronic state in our DFT code, 5 runs (108 atoms): 429 to 614 s each on 16 vCPUs (AMD EPYC 9755).", "screened hybrid single point in our DFT code (108 atoms): 38 s on one H200.", "screened hybrid single point with a search for a lower electronic state in our DFT code, 4 runs (108 atoms): 46 to 335 s each on one H100.", "rev-vdW-DF2 single point in our DFT code (108 atoms): 30 s on 16 vCPUs (AMD EPYC).", "rev-vdW-DF2 relaxation with a search for a lower electronic state in our DFT code, 4 runs (108 atoms): 99 to 772 s each on 16 vCPUs (AMD EPYC 9755).", "r²SCAN+rVV10 spin–orbit single point in our DFT code (108 atoms): 22 s on one H100.", "r²SCAN+rVV10 spin–orbit single point with a search for a lower electronic state in our DFT code, 4 runs (108 atoms): 20 to 53 s each on one H100."]}